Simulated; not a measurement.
{"formula": "C2H6O2S", "space_group": "Cmcm", "property": "electric field gradients and quadrupole couplings", "method": {"name": "r²SCAN+rVV10", "program": "dft", "known_error": "In our tests on 74 crystals, 83 quadrupole couplings of various elements lay typically 10% from the measured ones, and within 25% four times in five, though small ones can be far off."}, "notes": ["The gradients are for atoms at rest. Vzz is the tensor's principal value of largest size. A coupling is the size of eQVzz/h, for the isotope's tabulated quadrupole moment Q (Stone, IAEA, INDC(NDS)-0833, 2021). A site's number counts its element's sites in the structure's order.", "Our tests had no ²H. Where water or a CH₃, NH₃ or NH₄ group turns, a measured coupling is an average, and can be far smaller.", "The remaining notes are on the crystal's structure and ground state.", "In a crystal of molecules, the gap in r²SCAN+rVV10 was typically 35 to 45% narrower than by G₀W₀ in our tests."], "structure": {"cell": {"a": 7.036, "b": 7.903, "c": 7.06}, "sites": [["C", "8f", 0, 0.2172, 0.0541], ["H", "8f", 0, 0.2963, 0.5725], ["H", "16h", 0.1275, 0.1394, 0.0607], ["O", "8g", 0.1756, 0.4519, 0.25], ["S", "4c", 0, 0.3548, 0.25]], "relaxed_in": "r²SCAN+rVV10", "starting_structure": "a measured one, of the deuterated compound, from the Crystallography Open Database"}, "values": {"sites": {"C": {"Vzz_1e21_V_per_m2": 2.16, "asymmetry": 0.11}, "H1": {"Vzz_1e21_V_per_m2": 2.76, "asymmetry": 0.04, "isotope": "2H", "quadrupole_coupling_size_MHz": 0.191, "highest_NQR_line_MHz": 0.145}, "H2": {"Vzz_1e21_V_per_m2": 2.72, "asymmetry": 0.04, "isotope": "2H", "quadrupole_coupling_size_MHz": 0.188, "highest_NQR_line_MHz": 0.143}, "O": {"Vzz_1e21_V_per_m2": 12.4, "asymmetry": 0.09, "Vzz_axis": "towards a neighbouring S", "isotope": "17O", "quadrupole_coupling_size_MHz": 7.7, "highest_NQR_line_MHz": 2.31}, "S": {"Vzz_1e21_V_per_m2": -2.53, "asymmetry": 0.64, "isotope": "33S", "quadrupole_coupling_size_MHz": 4.24, "highest_NQR_line_MHz": 2.26}}}, "ground_state": {"method": "r²SCAN+rVV10", "program": "dft", "energy_above_hull_meV_per_atom": 149, "magnetic_order": "none"}, "notes_on_the_results": {"notes": ["Among the atoms of O, Vzz lies along 2 different directions.", "By Löwdin's projections, O's p orbital along the axis of Vzz holds 1.45 electrons, and the two across it 1.77 each on average. These counts move charge from anions to cations, so they compare only between sites with like neighbours, and to about 0.03 electron. In our tests such counts followed large changes of a gradient, but not always those of about 10%."]}, "run_times": {"this_property": ["r²SCAN+rVV10 single point with electric field gradients (22 atoms, 192 k-points): 5 s on 16 vCPUs (Intel Xeon).", "r²SCAN+rVV10 single point (22 atoms, 192 k-points): 6 s on 16 vCPUs (AMD EPYC).", "Together these used 2.9 vCPU-minutes."]}}